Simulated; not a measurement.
{"formula": "Sc5Si2Sb2", "space_group": "Cmce", "property": "electric field gradients and quadrupole couplings", "method": {"name": "r²SCAN", "program": "dft", "known_error": "In our tests on 74 crystals, 83 quadrupole couplings of various elements lay typically 10% from the measured ones, and within 25% four times in five, though small ones can be far off."}, "notes": ["The gradients are for atoms at rest. Vzz is the tensor's principal value of largest size. A coupling is the size of eQVzz/h, for the isotope's tabulated quadrupole moment Q (Stone, IAEA, INDC(NDS)-0833, 2021). A site's number counts its element's sites in the structure's order.", "Spin–orbit coupling is left out, which can move the gradients at and beside Sb. In our tests it moved some heavy elements' by next to nothing, and Bi's in Bi₂Se₃ by over half."], "caution": "Some of these results are doubtful; see the notes after them.", "structure": {"cell": {"a": 14.245, "b": 7.365, "c": 7.379}, "sites": [["Sc", "4a", 0, 0, 0], ["Sc", "16g", 0.1237, 0.1656, 0.3337], ["Si", "8f", 0, 0.1303, 0.6289], ["Sb", "8d", 0.2061, 0, 0]], "relaxed_in": "r²SCAN", "starting_structure": "a calculated one from the Alexandria database"}, "values": {"sites": {"Sc1": {"Vzz_1e21_V_per_m2": 2.6, "asymmetry": 0.01, "isotope": "45Sc", "quadrupole_coupling_size_MHz": 13.8, "highest_NQR_line_MHz": 2.96}, "Sc2": {"Vzz_1e21_V_per_m2": -0.95, "asymmetry": 0.54, "isotope": "45Sc", "quadrupole_coupling_size_MHz": 5.08, "highest_NQR_line_MHz": 1.05}, "Si": {"Vzz_1e21_V_per_m2": 2.73, "asymmetry": 0.29}, "Sb": {"Vzz_1e21_V_per_m2": -3.03, "asymmetry": 0.75, "Vzz_axis": "along a (towards a neighbouring Sc)", "isotope": "121Sb", "quadrupole_coupling_size_MHz": 39.7, "highest_NQR_line_MHz": 11.0}}}, "ground_state": {"method": "r²SCAN", "program": "dft", "energy_above_hull_meV_per_atom": 0, "magnetic_order": "none"}, "notes_on_the_results": {"notes": ["By Löwdin's projections, Sb's p orbital along the axis of Vzz holds 1.37 electrons, and the two across it 1.35 each on average. These counts move charge from anions to cations, so they compare only between sites with like neighbours, and to about 0.03 electron. In our tests an imbalance of under 0.2 electron followed the gradient poorly.", "At Sc1, Sc2 and Si, a coarser mesh of k-points may change the gradient by up to a quarter, or by 0.04 × 10²¹ V/m² where it is small."]}, "run_times": {"this_property": ["r²SCAN single point with electric field gradients, 2 runs (18 atoms): 15 s (300 k-points) and 21 s (560 k-points) on 16 vCPUs (AMD EPYC).", "r²SCAN single point (18 atoms, 300 k-points): 24 s on 16 vCPUs (AMD EPYC).", "Together these used 16 vCPU-minutes."]}}